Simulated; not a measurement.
{"formula": "Sc6Au5Sn", "space_group": "Immm", "property": "electric field gradients and quadrupole couplings", "method": {"name": "r²SCAN", "program": "dft", "known_error": "These runs use's own PAW data, which differ from the ground state's."}, "notes": ["The gradients are for atoms at rest. Vzz is the tensor's principal value of largest size. A coupling is the size of eQVzz/h, for the isotope's tabulated quadrupole moment Q (Stone, IAEA, INDC(NDS)-0833, 2021). A site's number counts its element's sites in the structure's order.", "Spin–orbit coupling is left out, which can move the gradients at and beside Au and Sn. In our tests it moved some heavy elements' by next to nothing, and Bi's in Bi₂Se₃ by over half."], "caution": "Some of these results are doubtful; see the notes after them.", "structure": {"cell": {"a": 4.811, "b": 6.874, "c": 14.452}, "sites": [["Sc", "4g", 0, 0.2382, 0], ["Sc", "8l", 0, 0.2562, 0.3288], ["Au", "2b", 0, 0.5, 0.5], ["Au", "4i", 0, 0, 0.1655], ["Au", "4j", 0.5, 0, 0.3391], ["Sn", "2c", 0.5, 0.5, 0]], "relaxed_in": "r²SCAN", "starting_structure": "a calculated one from the Alexandria database"}, "values": {"sites": {"Sc1": {"Vzz_1e21_V_per_m2": 0.79, "asymmetry": 0.61, "isotope": "45Sc", "quadrupole_coupling_size_MHz": 4.19, "highest_NQR_line_MHz": 0.863}, "Sc2": {"Vzz_1e21_V_per_m2": 0.72, "asymmetry": 0.27, "isotope": "45Sc", "quadrupole_coupling_size_MHz": 3.83, "highest_NQR_line_MHz": 0.814}, "Au1": {"Vzz_1e21_V_per_m2": 8.5, "asymmetry": 0.22, "Vzz_axis": "along b", "isotope": "197Au", "quadrupole_coupling_size_MHz": 112, "highest_NQR_line_MHz": 56.7}, "Au2": {"Vzz_1e21_V_per_m2": 1.06, "asymmetry": 0.83, "Vzz_axis": "along c", "isotope": "197Au", "quadrupole_coupling_size_MHz": 14.0, "highest_NQR_line_MHz": 7.74}, "Au3": {"Vzz_1e21_V_per_m2": -3.43, "asymmetry": 0.43, "Vzz_axis": "along b", "isotope": "197Au", "quadrupole_coupling_size_MHz": 45.3, "highest_NQR_line_MHz": 23.3}, "Sn": {"Vzz_1e21_V_per_m2": -3.7, "asymmetry": 0.03}}}, "ground_state": {"method": "r²SCAN", "program": "dft", "energy_above_hull_meV_per_atom": 33, "magnetic_order": "none"}, "notes_on_the_results": {"notes": ["At Au1, a coarser mesh of k-points changes the gradient by 9%.", "At Au2, a coarser mesh of k-points changes the gradient by 24%.", "By Löwdin's projections in the DFT code, Au1's d orbitals hold 9.61 electrons, and dxy + dx²−y² − (dxz + dyz)/2 − dz² is −0.02, with z along the axis of Vzz; Au2's d orbitals hold 9.59 electrons, and dxy + dx²−y² − (dxz + dyz)/2 − dz² is 0.00, with z along the axis of Vzz; Au3's d orbitals hold 9.61 electrons, and dxy + dx²−y² − (dxz + dyz)/2 − dz² is +0.01, with z along the axis of Vzz. These counts move charge from anions to cations, so they compare only between sites with like neighbours, and to about 0.03 electron. A positive imbalance makes Vzz more positive, but uneven p orbitals, which aren't counted, often outweigh it.", "The gradient at Au1, Au2 and Au3 is less sure than the known error says. Those of linear gold(I) were 11 to 38% too small, and those of square-planar gold(III) up to 1.9 mm/s off, most of all where the measured one is near zero.", "At Sc1, Sc2 and Sn, a coarser mesh of k-points may change the gradient by up to a quarter, or by 0.04 × 10²¹ V/m² where it is small.", "Where the asymmetry is near 1, Vzz's sign and axis say little."]}, "run_times": {"this_property": ["r²SCAN single point with electric field gradients (12 atoms, 960 k-points): 2.3 min on 4 vCPUs (Intel Xeon).", "r²SCAN single point with electric field gradients on a coarser k-mesh as a check (12 atoms, 432 k-points): 44 s on 4 vCPUs (Intel Xeon).", "r²SCAN single point (12 atoms, 432 k-points): 16 s on 16 vCPUs (AMD EPYC).", "Together these used 16 vCPU-minutes."]}}